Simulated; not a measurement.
{"formula": "ScCuAs2", "space_group": "P4/nmm", "property": "plasma frequency and Fermi velocity", "method": {"name": "r²SCAN", "program": "The DFT code and BoltzTraP2 26.3.1", "known_error": "In our tests on 28 metals, its plasma frequencies missed the measured ones by 13% in the median and were mostly too high, most of all in the magnets Fe and FeSn, at 1.7 and 2.6 times the measured."}, "notes": ["BoltzTraP2 interpolated the bands from 2394 irreducible k-points. The sums over the Fermi surface are at 300 K, without spin–orbit coupling. The plasma frequency is Drude's, unscreened. All electrons are taken to have one mean free path λ, which isn't calculated. Correlations that make electrons heavier are left out."], "structure": {"origin_choice": 2, "cell": {"a": 3.758, "c": 9.562}, "sites": [["Sc", "2c", 0.25, 0.25, 0.2677], ["Cu", "2a", 0.75, 0.25, 0], ["As", "2b", 0.75, 0.25, 0.5], ["As", "2c", 0.25, 0.25, 0.83]], "relaxed_in": "r²SCAN", "starting_structure": "a calculated one from the Open Quantum Materials Database"}, "values": {"plasma_frequency_eV": 5.28, "rms_fermi_velocity_1e5_m_per_s": 9.53, "resistivity_times_mean_free_path_1e-16_ohm_m2": 19.4, "lowest_plasma_frequency_eV": 1.62, "highest_plasma_frequency_eV": 6.37, "resistivity_times_mean_free_path_along_best_axis_1e-16_ohm_m2": 13.6, "resistivity_times_mean_free_path_along_worst_axis_1e-16_ohm_m2": 128}, "ground_state": {"method": "r²SCAN", "program": "dft", "energy_above_hull_meV_per_atom": 14, "magnetic_order": "none"}, "notes_on_the_results": {"notes": ["The plasma frequency is 6.37 eV in the ab plane and 1.62 along c, with a root mean square of 5.28. On their own k-mesh, these sums have 0.20 states per eV and atom at the Fermi level.", "The resistivity times λ is 13.6 × 10⁻¹⁶ Ω m² in the ab plane and 128 along c, with a harmonic mean of 19.4."]}, "run_times": {"this_property": ["r²SCAN single point with band energies, 2 runs (8 atoms, 324 k-points): 15 s (bands at 72 k-points) and 19 s (bands at 164 k-points) on 4 vCPUs (AMD EPYC).", "r²SCAN single point with band energies, 8 runs (8 atoms, 324 k-points): from 9 s (bands at 360 k-points) to 22 s (bands at 1,197 k-points) on 16 vCPUs (AMD EPYC), summing to 1.9 min.", "BoltzTraP2, band interpolation and Boltzmann transport, 5 runs (8 atoms, 4 bands): from 6 s (72 irreducible k-points) to 38 s (2,394 irreducible k-points) on 4 vCPUs (Intel Xeon), summing to 69 s.", "Together these used 38 vCPU-minutes."]}}